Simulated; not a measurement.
{"material": "amorphous Si₂₅Te₅₀Se₂₅", "nominal_atomic_percent": {"Se": 25.0, "Si": 25.0, "Te": 50.0}, "how_its_cells_were_made": "A learned potential (a NEP) cooled 6 melts of about 100 atoms (starting temperature 1200 K) at 0.7 K/ps, under 0.3 GPa, and another, PET-MAD, annealed them. VASP, in r²SCAN+rVV10 without spin, then relaxed each glass's atoms and volume at 0 K. The melts were cooled under a load, which was chosen to bring six trial glasses near their measured densities. So fast a quench leaves more disorder than a real glass has, and the composition may really crystallise or unmix.", "cell": "Number 1 of 6. One cell's values scatter about the glass's.", "atoms_in_the_cell": {"Se": 25, "Si": 25, "Te": 50}, "structure": {"method": "A learned potential's quench, last relaxed in r²SCAN+rVV10 by our DFT code.", "cubic_cell_side_angstrom": 15.062, "positions_angstrom": {"Se": [[4.34, 8.58, 2.48], [10.13, 13.46, 9.86], [0.92, 10.76, 6.41], [10.74, 9.61, 10.42], [10.46, 12.79, 3.0], [13.11, 4.8, 9.99], [1.35, 7.56, 4.38], [13.79, 8.03, 7.3], [8.97, 6.77, 12.02], [12.7, 5.66, 4.71], [13.25, 9.38, 4.11], [14.28, 6.96, 1.45], [14.43, 13.17, 3.77], [6.97, 1.92, 7.78], [7.9, 10.23, 4.02], [11.31, 3.16, 12.51], [7.01, 9.11, 10.29], [2.23, 9.3, 14.57], [9.19, 14.47, 0.18], [12.13, 6.74, 13.38], [14.79, 4.52, 13.42], [2.62, 5.77, 0.49], [0.59, 14.06, 7.27], [3.26, 12.89, 4.65], [2.11, 12.62, 1.21]], "Si": [[14.15, 11.48, 13.49], [9.05, 8.26, 3.96], [7.16, 6.84, 10.61], [1.59, 13.58, 3.21], [8.94, 14.4, 2.43], [7.96, 3.41, 9.22], [13.44, 5.6, 14.91], [3.72, 7.74, 0.39], [2.81, 10.72, 5.1], [11.43, 11.77, 10.79], [2.32, 9.34, 3.26], [8.87, 9.03, 11.65], [7.87, 1.15, 14.52], [11.91, 2.83, 10.33], [9.27, 11.89, 4.76], [1.35, 10.44, 1.33], [8.0, 3.0, 2.77], [1.82, 0.93, 7.59], [4.89, 2.69, 7.19], [12.38, 6.17, 2.51], [12.15, 14.08, 8.95], [12.42, 7.78, 5.5], [14.99, 8.95, 5.55], [14.19, 14.55, 5.59], [12.83, 4.87, 12.25]], "Te": [[4.81, 4.41, 5.35], [4.79, 9.94, 6.46], [12.12, 4.01, 1.3], [5.17, 5.75, 11.68], [4.42, 6.25, 7.75], [14.37, 9.46, 12.0], [5.52, 13.66, 9.27], [6.6, 13.73, 3.11], [5.38, 0.67, 0.02], [10.64, 8.01, 2.02], [13.49, 0.9, 9.93], [3.91, 11.57, 8.55], [1.73, 6.83, 7.67], [9.75, 1.37, 3.64], [7.76, 5.77, 8.38], [11.84, 12.55, 13.16], [2.97, 2.98, 12.91], [4.02, 0.48, 6.39], [11.7, 14.15, 6.37], [13.92, 10.72, 0.84], [6.91, 12.51, 11.37], [8.91, 4.74, 4.34], [1.3, 6.43, 10.37], [4.73, 11.45, 12.72], [7.19, 3.32, 11.63], [10.96, 11.31, 6.53], [10.19, 2.39, 8.58], [4.23, 3.57, 0.4], [4.31, 0.59, 12.44], [1.48, 1.47, 0.33], [5.58, 2.44, 3.23], [3.45, 3.65, 9.04], [7.07, 6.74, 4.0], [1.98, 0.95, 3.14], [3.16, 8.22, 11.27], [1.53, 10.46, 10.71], [8.39, 3.47, 0.3], [0.78, 3.09, 6.83], [5.61, 11.93, 0.17], [2.21, 1.14, 10.06], [8.58, 0.89, 12.14], [7.55, 13.48, 5.69], [0.79, 13.21, 12.82], [14.46, 0.11, 14.26], [9.17, 10.39, 13.77], [5.89, 7.56, 14.07], [13.5, 11.99, 9.39], [10.08, 8.19, 6.3], [7.19, 9.67, 0.58], [13.71, 1.93, 5.38]]}}, "density": {"method": "The volume that VASP's r²SCAN+rVV10 gave after the learned potential's quench.", "known_error": "It was about 4% under the measured density in 32 chalcogenide glasses and films.", "g_per_cm3": 4.4}, "thermal_conductivity": {"method": "Calculated by the harmonic theory of Allen and Feldman, in r²SCAN+rVV10 without spin, by our plane-wave PAW DFT code. That relaxed the cell's atoms again at its volume, to 0.003 eV/Å, and found its force constants by perturbation theory, at 300 eV and Γ. They were interpolated to 4×4×4 wavevectors, with the long-ranged forces of the Born charges. A mode's diffusivity sums its couplings to the others by the heat flux, and we gave that sum's delta function a Gaussian's standard deviation of 0.36 meV, which is four spacings of the lower half of the modes. The modes have Bose–Einstein statistics, and the structure is frozen at every temperature. Anharmonicity, the long free paths of sound waves, any electrons' heat and a film's interfaces are left out.", "known_error": "It usually reads low, and it failed its check on changes. For about 35 chalcogenide glasses and films at room temperature, it gave a median of about 0.75 of the measured value, and 0.6 to 1.15 for eight in ten. Most bulk selenides read about 0.7, as did Ge₂Sb₂Te₅, the best-measured film, while one laboratory's films and two Te-rich glasses mostly read high. It followed the changes among bulk Ge–Ga–Se glasses, but among like tellurides it did worse than assuming none. Other temperatures are unchecked, and many such glasses soften or crystallise below 600 K.", "at_300_k_w_per_m_k": 0.131, "along_x_y_and_z_at_300_k_w_per_m_k": [0.126, 0.14, 0.127], "by_temperature_w_per_m_k": {"100 K": 0.117, "150 K": 0.124, "200 K": 0.128, "250 K": 0.13, "300 K": 0.131, "400 K": 0.132, "500 K": 0.133, "600 K": 0.133}}, "dielectric_response": {"method": "Perturbation theory in r²SCAN+rVV10 by our DFT code, on one shifted k-point, with the ions' part from the harmonic modes at Γ. One soft mode can dominate that part in a cell.", "known_error": "These weren't checked against measurements, and defect levels in a quenched cell's gap can inflate them. In 99 chalcogenide cells the electronic constant was a median 6% above that of a method in VASP, and the static one 9%. In this cell, the program warned that the k-points may be too few for this response.", "electronic_dielectric_constant": 8.95, "static_dielectric_constant": 17.0, "mean_born_charges_e": {"Se": -1.41, "Si": 2.24, "Te": -0.42}}, "run_times": ["r²SCAN+rVV10 relaxation, perturbation theory with a field and Allen–Feldman sums in our DFT code (100 atoms): 1,256 s on 16 vCPUs (AMD EPYC)."]}